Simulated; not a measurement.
{"formula": "MgHg3Te4", "space_group": "P-43m", "property": "lattice thermal conductivity", "of": {"temperature_K": 600}, "method": {"name": "the phonons' Boltzmann equation with three-phonon, four-phonon and isotope scattering, and wave-like tunnelling between branches, on forces from r²SCAN+rVV10", "program": "The DFT code, phono3py 4.13 and FourPhonon 1.3, with our own scripts for the force constants", "known_error": "In our tests near 300 K, some in PBEsol, crystals that were too anharmonic for this method or had imaginary modes came out at 0.3 to 4 times the measured value."}, "notes": ["Mg and Hg are ordered here on sites with like surroundings, over which a real sample may mix them at random. The conductivity is the ordered model's. Scattering by disorder is left out, so the disordered alloy's may be several times lower, above all where it mixes unlike masses.", "Wavevectors q are in the reciprocal axes of the conventional cell.", "The values leave out spin–orbit coupling.", "The remaining notes are on the crystal's structure and ground state.", "The ground state's two gaps alone don't show whether spin–orbit coupling has inverted the bands.", "With spin–orbit coupling a gap in r²SCAN+rVV10 is usually too narrow, unless the bands are inverted, so it needn't be nearer the real one than the gap without."], "caution": "Some of these results are doubtful; see the notes after them.", "structure": {"cell": {"a": 6.504}, "sites": [["Mg", "1a", 0, 0, 0], ["Hg", "3c", 0, 0.5, 0.5], ["Te", "4e", 0.2473, 0.2473, 0.2473]], "relaxed_in": "r²SCAN+rVV10", "starting_structure": "a calculated one, made by putting other elements into a structure from the Materials Project or the Crystallography Open Database and relaxing it with the learned potential PET-OMat"}, "values": {"conductivity_W_per_m_K": null}, "ground_state": {"method": "r²SCAN+rVV10", "program": "dft", "energy_above_hull_meV_per_atom": 13, "magnetic_order": "none"}, "notes_on_the_results": {"notes": ["The conductivity isn't settled, since in displacements as large as thermal motion's at 600 K the cubic forces are 37.1% of the harmonic ones, and we trust force constants of the lattice at rest only up to 30%. The fitted force constants give no imaginary phonon.", "Its phonons' widths are on average 26.6% of their frequencies, counting none as over 100%, where we trust this perturbation theory only up to 8%. Without four-phonon scattering, whose calculated rates are unsure once they are so high, the mean width would be 13.9%. The solution itself came to 0.27 W/(m K), as a mean over directions. That and the figures below may be far off, and count as no values. In our tests, crystals that were too anharmonic mostly came out at 0.4 to 0.9 times their measured conductivities, but CuI at 4 times. The force constants were fitted to the forces in 78 randomly displaced supercells, with Born charges found by perturbation theory with r²SCAN.", "The heat capacity is 1.20 MJ/(m³ K). In displacements as large as classical thermal motion's, the cubic forces are 37% of the harmonic ones. The strongest bonds set that figure, which says little of a loosely held atom. Over all the modes, most of which carry little heat, the phonons' widths are on average 26.6% of their frequencies, and would be 13.9% without four-phonon scattering. Four-phonon collisions make 64% of the scattering of those that carry the heat.", "Half of the heat is carried by phonons below 21 cm⁻¹, and nine tenths below 62, in a spectrum that reaches 258 and whose widest gap runs from 142 to 244. Half is carried by free paths of over 2.8 nm, in modes that hold 0.95% of the heat capacity. Half is carried by phonons that are faster than 1.4 km/s, and half by those that live longer than 1.5 ps. These medians follow whichever modes still carry the heat, so more scattering can raise them.", "By frequency, in steps of 10 cm⁻¹ from zero, the shares of the heat are 19, 30, 9, 10, 8, 13, 6 and 1%, with 5% above 80. By branch, counted from the lowest at each wavevector, the first 6 carry 20, 9, 5, 2, 2 and 21%, and the other 18 together 41%.", "These are the 8 modes with the largest shares of the heat on this mesh of 1,331 wavevectors, each with its number of equivalent wavevectors, its frequency, speed and lifetime, and their joint share: branch 6 at q = (1/11, 0, 0), ×6, 13 cm⁻¹, 2.6 km/s, 14 ps, 10.1%; branch 1 at q = (1/11, 1/11, 0), ×12, 6 cm⁻¹, 0.94 km/s, 50 ps, 7.9%; branch 6 at q = (1/11, 1/11, 0), ×12, 19 cm⁻¹, 2.6 km/s, 4.4 ps, 5.4%; branch 2 at q = (1/11, 0, 0), ×6, 7 cm⁻¹, 1.4 km/s, 21 ps, 4.7%; branch 1 at q = (1/11, 0, 0), ×6, 7 cm⁻¹, 1.4 km/s, 21 ps, 4.7%; branch 9 at q = (3/11, 2/11, 1/11), ×48, 53 cm⁻¹, 2.1 km/s, 1.5 ps, 3.2%; branch 1 at q = (2/11, 1/11, 0), ×24, 12 cm⁻¹, 1.3 km/s, 4.5 ps, 2.1%; branch 9 at q = (3/11, 2/11, 0), ×24, 50 cm⁻¹, 2.0 km/s, 1.8 ps, 1.7%. The modes nearest Γ also stand for the longer waves that the mesh misses, so their shares, and those of the lowest frequencies, depend on the mesh. The four-phonon rates are sampled at random, so the lifetime and share of a mode that is scattered mostly that way can be far off.", "It would be 142% higher without four-phonon scattering, the same with one isotope of each element, and 3% higher by relaxation times. The rise without four-phonon scattering is more than those collisions' share suggests, partly since it rests on modes with little other scattering, which are sampled coarsely. Tunnelling between modes gives 55% of it, or 0.15 W/(m K), which is left out of the shares of the heat above. Our own correction for the longest sound waves, which phono3py's mesh samples poorly, gives 6% of the conductivity. In grains of 100 nm, whose walls scatter every phonon, it is 0.25 W/(m K), or 93% as much. Of the heat in those grains, tunnelling aside, half is carried below 26 cm⁻¹ and nine tenths below 63, and the lowest three branches carry 31%. Tunnelling isn't calculated again for the mean values without four-phonon scattering, with one isotope of each element and in grains, but is held at 0.15 W/(m K).", "By the fitted force constants, the lowest optical mode at Γ is 11 cm⁻¹, with 78% of its kinetic energy on Hg and 22% on Te; and the lowest mode of the waves that double the cell, at R, is 15 cm⁻¹, with 71% of its kinetic energy on Hg and 29% on Te. Under 40 cm⁻¹ the fit can be off by tens of cm⁻¹, and can hide a weak instability.", "At 600 K its phonons are strongly damped. Heat then also shifts their frequencies, which is left out, and can change the value by a third or more.", "A separate calculation of its harmonic spectrum, by frozen waves, found no imaginary mode at its own wavevectors.", "The remaining notes are on the crystal's structure and ground state.", "In r²SCAN+rVV10, a gap as narrow as this crystal's is often half the real one, or less."]}, "run_times": {"this_property": ["Drawing of randomly displaced supercells: 1 s on 4 vCPUs (AMD EPYC).", "r²SCAN+rVV10 single point, 82 runs: from 17 s (24 atoms, 24 k-points) to 64 s (40 atoms, 36 k-points) on 16 vCPUs (AMD EPYC), summing to 38 min.", "r²SCAN DFPT permittivity and Born charges with their ground state (8 atoms, 128 k-points, further k-points of its own for the field's response): 3.0 min on 4 vCPUs (Intel Xeon Platinum 8488C).", "phono3py and FourPhonon, phonon Boltzmann transport with three-phonon scattering and randomly sampled four-phonon processes, after a fit of force constants to given forces (8 atoms, 1,331 three-phonon q-points): 46 s on 16 vCPUs (AMD EPYC).", "Together these used 11 vCPU-hours."]}}